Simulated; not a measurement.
{"formula": "Cs2TiI5Br", "space_group": "I4mm", "property": "electric field gradients and quadrupole couplings", "method": {"name": "r²SCAN+rVV10", "program": "dft", "known_error": "In our tests on 74 crystals, 83 quadrupole couplings of various elements lay typically 10% from the measured ones, and within 25% four times in five, though small ones can be far off."}, "notes": ["The gradients are for atoms at rest. Vzz is the tensor's principal value of largest size. A coupling is the size of eQVzz/h, for the isotope's tabulated quadrupole moment Q (Stone, IAEA, INDC(NDS)-0833, 2021). A site's number counts its element's sites in the structure's order.", "Spin–orbit coupling is left out, which can move the gradients at and beside I. In our tests it moved some heavy elements' by next to nothing, and Bi's in Bi₂Se₃ by over half.", "The remaining notes are on the crystal's structure and ground state.", "With spin–orbit coupling a gap in r²SCAN+rVV10 is usually too narrow, so it needn't be nearer the real one than the gap without."], "caution": "The crystal's structure or ground state is in some doubt; see the notes after the results.", "values": {"sites": {"Cs": {"Vzz_1e21_V_per_m2": 1.2, "asymmetry": 0.13, "isotope": "133Cs", "quadrupole_coupling_size_MHz": 0.1, "highest_NQR_line_MHz": 0.021}, "Ti": {"Vzz_1e21_V_per_m2": -1.16, "asymmetry": 0.0, "isotope": "49Ti", "quadrupole_coupling_size_MHz": 6.91, "highest_NQR_line_MHz": 1.48}, "I1": {"Vzz_1e21_V_per_m2": 30.5, "asymmetry": 0.0, "isotope": "127I", "quadrupole_coupling_size_MHz": 508, "highest_NQR_line_MHz": 152}, "I2": {"Vzz_1e21_V_per_m2": 30.2, "asymmetry": 0.07, "isotope": "127I", "quadrupole_coupling_size_MHz": 502, "highest_NQR_line_MHz": 150}, "Br": {"Vzz_1e21_V_per_m2": 15.9, "asymmetry": 0.0, "Vzz_axis": "along c (towards a neighbouring Ti)", "isotope": "79Br", "quadrupole_coupling_size_MHz": 119, "highest_NQR_line_MHz": 59.3}}}, "structure": {"cell": {"a": 8.033, "c": 11.206}, "sites": [["Cs", "4b", 0, 0.5, 0], ["Ti", "2a", 0, 0, 0.2446], ["I", "2a", 0, 0, 0.4915], ["I", "8c", 0.2434, 0.2434, 0.2499], ["Br", "2a", 0, 0, 0.0226]], "relaxed_in": "r²SCAN+rVV10", "starting_structure": "a calculated one from the Alexandria database"}, "ground_state": {"method": "r²SCAN+rVV10", "program": "dft", "energy_above_hull_meV_per_atom": 4, "magnetic_order": "none"}, "notes_on_the_results": {"notes": ["By Löwdin's projections, Br's p orbital along the axis of Vzz holds 1.70 electrons, and the two across it 1.83 each on average. These counts move charge from anions to cations, so they compare only between sites with like neighbours, and to about 0.03 electron. In our tests an imbalance of under 0.2 electron followed the gradient poorly.", "The remaining notes are on the crystal's structure and ground state.", "At its size, the gap in r²SCAN+rVV10 is typically 20 to 40% too narrow, by our tests, and can be under half the real one."]}, "run_times": {"this_property": ["r²SCAN+rVV10 single point with electric field gradients (9 atoms, 5×5×5 k-mesh): 50 s on 4 vCPUs (Intel Xeon).", "r²SCAN+rVV10 single point (9 atoms, 5×5×5 k-mesh): 67 s on 4 vCPUs (Intel Xeon).", "Together these used 7.8 vCPU-minutes."]}}